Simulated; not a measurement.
{"formula": "YCo2Ga5", "space_group": "Immm", "property": "Bader charges", "method": {"name": "r²SCAN, with Bader's analysis of the density", "program": "our DFT code", "known_error": "In our tests on over 100 crystals, our DFT code's and VASP's mean charges of an element differed by 0.01 e in the median, and by about 0.3 e at most, in perchlorates, where our DFT code's match a calculation with all the electrons."}, "notes": ["A Bader charge is not an oxidation state: in a salt it's usually smaller, and in an alloy it also counts how the atoms share the space.", "Our own script averages the atoms' charges, and gives any maximum of the density on a bond between two like atoms of a non-metal or metalloid to those atoms.", "Electrons between the atoms, as in an electride, count as an atom's unless the density has a maximum there.", "The remaining notes are on the crystal's structure and ground state.", "r²SCAN puts the magnetic metals Cr, Fe and Co too low in energy beside many of their compounds, so one that has been made can seem unstable, most of all where that element is among its competing phases."], "structure": {"cell": {"a": 3.884, "b": 6.825, "c": 9.639}, "sites": [["Y", "2a", 0, 0, 0], ["Co", "4j", 0.5, 0, 0.265], ["Ga", "2d", 0.5, 0, 0.5], ["Ga", "8l", 0, 0.1956, 0.3437]], "relaxed_in": "r²SCAN", "starting_structure": "a calculated one from the Alexandria database"}, "values": {"mean_charges_e": {"Y": 1.72, "Co": -0.73, "Ga": -0.05}, "mean_basin_volumes_Å3": {"Y": 16.6, "Co": 14.9, "Ga": 16.3}}, "ground_state": {"method": "r²SCAN", "program": "our DFT code", "energy_above_hull_meV_per_atom": 70, "magnetic_order": "none"}, "run_times": {"this_property": ["Our DFT code, r²SCAN single point with Bader charges (8 atoms, 720 k-points): 46 s on 4 vCPUs (AMD EPYC)."]}}